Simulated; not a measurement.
{"formula": "Cs(Cl2)(NO3)2", "space_group": "P-1", "property": "Bader charges", "method": {"name": "r²SCAN, with Bader's analysis of the density", "program": "our DFT code", "known_error": "In our tests on over 100 crystals, our DFT code's and VASP's mean charges of an element differed by 0.01 e in the median, and by about 0.3 e at most, in perchlorates, where our DFT code's match a calculation with all the electrons."}, "notes": ["A Bader charge is not an oxidation state: in a salt it's usually smaller, and in an alloy it also counts how the atoms share the space.", "Our own script averages the atoms' charges, and gives any maximum of the density on a bond between two like atoms of a non-metal or metalloid to those atoms.", "Electrons between the atoms, as in an electride, count as an atom's unless the density has a maximum there.", "The remaining notes are on the crystal's structure and ground state.", "Without a U, r²SCAN can turn an insulating oxide or halide with moments into a metal.", "r²SCAN can give a metal moments that are too large, or that the real one lacks, and can choose the wrong order."], "structure": {"cell": {"a": 5.576, "b": 6.302, "c": 6.762, "alpha": 99.87, "beta": 109.99, "gamma": 100.53}, "sites": [["Cs", "1a", 0, 0, 0], ["N", "2i", 0.3202, 0.7775, 0.5375], ["Cl", "2i", 0.472, 0.5756, 0.1319], ["O", "2i", 0.1156, 0.7111, 0.3705], ["O", "2i", 0.3144, 0.8491, 0.7177], ["O", "2i", 0.4609, 0.2265, 0.4747]], "relaxed_in": "r²SCAN", "starting_structure": "a calculated one from the Alexandria database"}, "values": {"mean_charges_e": {"Cs": 0.94, "N": 0.92, "Cl": 0.02, "O": -0.47}, "mean_basin_volumes_Å3": {"Cs": 38.0, "N": 5.7, "Cl": 27.7, "O": 16.8}}, "ground_state": {"method": "r²SCAN", "program": "our DFT code", "energy_above_hull_meV_per_atom": 51, "magnetic_order": "ferromagnetic", "kind_of_order_is_decided_in_this_method": false}, "notes_on_the_results": {"notes": ["The basins leave out 3% of the cell, where the density is under 0.001 electrons per bohr³.", "The remaining notes are on the crystal's structure and ground state.", "The ground state's Fermi level lies about 0.2 eV below a gap of about 2.8 eV, with 1 hole between them for every 11 atoms."]}, "run_times": {"this_property": ["Our DFT code, r²SCAN single point with Bader charges (11 atoms, 490 k-points, spin-polarised): 60 s on 16 vCPUs (Intel Xeon)."]}}